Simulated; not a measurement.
{"formula": "Ca2PoI2", "space_group": "P-3m1", "property": "effective masses", "method": {"name": "r²SCAN+rVV10 without spin–orbit coupling or phonons, as the bare bands' conductivity masses, averaged over each edge's carriers at 300 K", "program": "The DFT code and BoltzTraP2 26.3.1", "known_error": "Without spin–orbit coupling, masses in compounds of Tl, Pb, Bi, Po or At can be far off, and in our tests on two lead chalcogenides were about four times the measured ones or more."}, "notes": ["A carrier's mass is the harmonic mean over directions.", "The distance to the next band is the least at one k-point, among the states within 0.1 eV of the edge.", "Spin–orbit coupling on its heavy atoms can change the masses markedly.", "Spin–orbit coupling splits a degenerate valence top, and can make the holes' density-of-states mass lighter.", "The remaining notes are on the crystal's structure and ground state.", "Nearly all the compounds of Po from which the hull is built are copies of like elements' compounds, so a missing competing phase is likelier than usual.", "Without spin–orbit coupling, the gap in r²SCAN+rVV10 of a compound of Pb, Bi or Po can be far wider than the real one, as it is in PbTe and Bi₂Te₃.", "With spin–orbit coupling a gap in r²SCAN+rVV10 is usually too narrow, so it needn't be nearer the real one than the gap without."], "structure": {"cell": {"a": 4.535, "c": 10.709}, "sites": [["Ca", "2d", "1/3", "2/3", 0.1782], ["Po", "1a", 0, 0, 0], ["I", "2d", "1/3", "2/3", 0.6604]], "relaxed_in": "r²SCAN+rVV10", "starting_structure": "a guess, made by putting other elements into another crystal's structure, with its cell estimated from like compounds, by learned potentials and a fit to DFT's volumes"}, "values": {"electron_mass_mₑ": 0.54, "electron_masses_by_direction_mₑ": {"in the ab plane": 0.45, "along c": 0.84}, "electron_density_of_states_mass_mₑ": 1.4, "effective_density_of_conduction_states_at_300_K_per_cm3": 4e+19, "conduction_bottom_at": "M", "distance_to_the_next_conduction_band_eV": 1.14, "hole_mass_mₑ": 0.95, "hole_masses_by_direction_mₑ": {"in the ab plane": 0.64, "along c": 28}, "hole_density_of_states_mass_mₑ": 2.3, "effective_density_of_valence_states_at_300_K_per_cm3": 8.5e+19, "valence_top_at": "Γ", "distance_to_the_next_valence_band_eV": 0.0}, "ground_state": {"method": "r²SCAN+rVV10", "program": "dft", "energy_above_hull_meV_per_atom": 5, "magnetic_order": "none"}, "notes_on_the_results": {"notes": ["Two bands meet at the valence top, to within 5 meV.", "The remaining notes are on the crystal's structure and ground state.", "The crystal's relaxation began in space group C2/m with 5 atoms in the primitive cell, and ended within 0.03 Å of the higher symmetry of space group P-3m1."]}, "run_times": {"this_property": ["r²SCAN+rVV10 single point with band energies (5 atoms, 50 k-points, bands at 82 k-points): 27 s on 4 vCPUs (Intel Xeon).", "r²SCAN+rVV10 single point with band energies, 4 runs (5 atoms, 50 k-points): from 8 s (bands at 267 k-points) to 22 s (bands at 320 k-points) on 16 vCPUs, summing to 65 s.", "BoltzTraP2, band interpolation and Boltzmann transport (5 atoms, 4 bands, 606 irreducible k-points): 6 s on 4 vCPUs (AMD EPYC).", "Together these used 20 vCPU-minutes."]}}